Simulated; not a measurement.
{"formula": "C10H6N2O4", "space_group": "P-1", "property": "point defect", "of": {"defect": "S on O's site", "site": ["O", "2i", 0.293, 0.4278, 0.9242]}, "method": {"name": "DD-RSH-CAM supercell at one k-point, with the atoms held where r²SCAN+rVV10 left them after a search in PBEsol, and corrected for its size", "program": "VASP 6.6.1, with our DFT code for the band gap and the permittivities, and pydefect 0.10.1 for the correction"}, "notes": ["Charges from +2 to −2 were calculated, in a supercell of 88 atoms whose images lie 9.2 Å apart. There, at one mean-value k-point, away from Γ, VASP relaxed 18 defect structures with PBEsol, and then, with r²SCAN+rVV10, the best at each charge that the defect held. A relaxation stops, often at its first step in the second functional, once it is predicted to gain under 4 meV more in the first or 8 meV in the second, and that gain is counted. One that runs out of steps may have up to 50 meV left. The size correction (after Kumagai and Oba) uses a static permittivity of 2.7 to 4.7 by axis. Of three sites it is on the one that is lowest at a charge of 0, by 0.05 and 0.11 eV in PBEsol. Its other charges were started only there, and on another site its levels may differ. Of the four sites that O has, only three were calculated.", "VASP then ran DD-RSH-CAM on four of the defect's structures and on the perfect cell, with the atoms held. Those are the states that were stable in r²SCAN or might become so, and the hybrid hasn't tested any other charge. The valence-band top is the perfect cell's highest level, moved by r²SCAN's step from its k-point to the true top, and the gap of 4.1 eV is DD-RSH-CAM's by our DFT code. DD-RSH-CAM's share of exact exchange falls from 100% at short range to 31% at long range, which is the inverse of the crystal's electronic permittivity, and is half way between at 0.4 Å.", "An electron that might trap itself beside it wasn't sought. Only the nearest neighbours are listed, so longer bonds may be left out.", "In our tests on nine oxides of Zn, Cd or main-group metals, DD-RSH-CAM's gap was always wider than the measured one, by 0.7 eV on average. So this gap may be too wide, and levels may lie nearer one edge or both than is given.", "The remaining notes are on the crystal's structure and ground state.", "In a crystal of molecules, the gap in r²SCAN+rVV10 was typically 35 to 45% narrower than by G₀W₀ in our tests."], "caution": "Some of these results are doubtful; see the notes after them.", "structure": {"cell": {"a": 7.494, "b": 7.036, "c": 9.085, "alpha": 111.64, "beta": 104.01, "gamma": 91.12}, "sites": [["C", "2i", 0.0243, 0.192, 0.2433], ["C", "2i", 0.0602, 0.3358, 0.177], ["C", "2i", 0.0997, 0.2274, 0.4065], ["C", "2i", 0.1722, 0.5161, 0.2766], ["C", "2i", 0.2165, 0.4107, 0.5133], ["C", "2i", 0.2526, 0.5579, 0.4452], ["C", "2i", 0.3006, 0.468, 0.6851], ["C", "2i", 0.3696, 0.7424, 0.5438], ["C", "2i", 0.417, 0.6471, 0.7798], ["C", "2i", 0.4511, 0.7816, 0.7063], ["H", "2i", 0.0009, 0.6967, 0.952], ["H", "2i", 0.0692, 0.1127, 0.4519], ["H", "2i", 0.0653, 0.95, 0.8345], ["H", "2i", 0.2041, 0.6288, 0.2285], ["H", "2i", 0.3965, 0.8512, 0.4907], ["H", "2i", 0.4818, 0.6819, 0.908], ["O", "2i", 0.2071, 0.159, 0.6979], ["O", "2i", 0.293, 0.4278, 0.9242], ["O", "2i", 0.3349, 0.0112, 0.0551], ["O", "2i", 0.4021, 0.9061, 0.2556], ["N", "2i", 0.2648, 0.3424, 0.7747], ["N", "2i", 0.4203, 0.0322, 0.1943]], "relaxed_in": "r²SCAN+rVV10", "starting_structure": "a measured one from the Crystallography Open Database"}, "values": {"host_band_gap_eV": 4.07, "stable_charges": [1, 0, -1], "transition_levels": [{"charges": "+1/0", "above_valence_band_eV": 0.6, "below_conduction_band_eV": 3.47}, {"charges": "0/-1", "above_valence_band_eV": 3.42, "below_conduction_band_eV": 0.65}]}, "ground_state": {"method": "r²SCAN+rVV10", "program": "our DFT code", "energy_above_hull_meV_per_atom": 511, "magnetic_order": "none"}, "notes_on_the_results": {"notes": ["As the Fermi level rises through the gap, the defect's charge goes from +1 to 0, then −1. (+1/0) lies 0.60 eV above the valence-band top and 3.47 eV below the conduction-band bottom. (0/−1) lies 3.42 eV above the valence-band top and 0.65 eV below the conduction-band bottom.", "Counting from the valence-band top, the study from r²SCAN+rVV10's energies, in HSE06's gap of 2.8 eV, has no level in the gap.", "At a charge of 0, it has 1 N at 1.63 Å, where O had 1 N at 1.23 Å, and lies 0.3 Å off the site. At a charge of −1, with one unpaired electron and 45% of the atoms' spin on one N and one O, it has 1 N at 1.66 Å, where O had 1 N at 1.23 Å, and lies 0.3 Å off the site. At a charge of +1, with one unpaired electron and 37% of the atoms' spin on one O, it has 1 N at 1.69 Å and 1 C at 2.02 Å, where O had 1 N at 1.23 Å, and lies 1.3 Å off the site, and one H atom has moved 0.7 Å away from the defect's site.", "At a charge of −1, DD-RSH-CAM leaves a force of 2.1 eV/Å, net of any in the perfect cell, on an atom, so that state might gain up to some tenths of an eV by relaxing.", "The remaining notes are on the crystal's structure and ground state.", "The crystal's relaxation moved far from the starting structure.", "Its volume ends 10% smaller and its cell's b ends 9% shorter than in the measured structure from which it began. The calculation leaves out thermal and zero-point expansion."], "on_the_method": {"known_error": "This sort of defect wasn't checked systematically, but donors' levels deeper than 0.1 eV were 0.4 eV from measured ones on average, and anion vacancies' 0.2 eV."}}, "run_times": {"this_property": ["Our DFT code, r²SCAN DFPT permittivity and Born charges with their ground state (44 atoms, 36 k-points, further k-points of its own for the field's response): 15 s on 16 vCPUs (AMD EPYC).", "Our DFT code, RPA@r²SCAN dielectric matrix at one q-point with its ground state (44 atoms, 2 k-points, 1,789 empty bands, 150 eV screening cutoff): 40 s on 16 vCPUs (AMD EPYC).", "Our DFT code, DD-RSH-CAM single point (44 atoms, 36 k-points): 2.6 min on 32 vCPUs (Intel Xeon).", "Our DFT code, DD-RSH-CAM's screened stand-in single point with band energies (44 atoms, 36 k-points, bands at 3 k-points): 3.4 min on 32 vCPUs (Intel Xeon).", "Our DFT code, r²SCAN single point, 2 runs (44 atoms): 10 s (96 k-points) and 11 s (36 k-points) on 16 vCPUs (AMD EPYC).", "Our DFT code, r²SCAN single point with band energies, 3 runs (44 atoms): from 11 s (48 k-points, bands at 4 k-points) to 17 s (36 k-points, bands at 69 k-points) on 16 vCPUs, summing to 40 s.", "Our DFT code, HSE06 single point with band energies (44 atoms, 36 k-points, bands at 3 k-points): 4.1 min on 32 vCPUs (Intel Xeon).", "Our DFT code, r²SCAN DFPT Γ-point phonons, permittivity and Born charges with their ground state (44 atoms, 36 k-points, further k-points of its own for the field's response): 2.9 min on 16 vCPUs (Intel Xeon).", "pydefect, finite-size charge corrections, 18 runs: 2 to 3 s each on 4 vCPUs, summing to 42 s.", "Its runs, timed or not, include those on the perfect crystal, and the semilocal search for the defect's structures."]}}